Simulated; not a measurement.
{"formula": "Na2BiSbO4", "space_group": "C2", "property": "refractive index and optical absorption", "method": {"name": "r²SCAN by independent particles, moved to HSE06's gap, without excitons, local fields, phonons or spin–orbit coupling", "program": "dft", "known_error": "In our tests on 54 crystals with direct gaps over 1.2 eV, it missed the refractive index measured below the gap by 3% on average, while Abbe numbers were about a quarter too high, and absorption near the edge was often only half the measured."}, "notes": ["Local fields, which are strong in a molecule or a molecular ion, would lower the index most along its bonds, and can halve the birefringence. If p, d or f levels of Bi and Sb form a band edge, spin–orbit coupling mixes them, which can brighten a weak or forbidden transition, though not one that parity forbids, and can shrink the spread between polarisations.", "The onsets share the error of HSE06's gap. In our tests on 31 oxides and halides of Zn, Cd, Ga, In, Ge, Sn or Sb, HSE06's gap was nearly always narrower than the measured one, by 0.55 eV on average.", "Coordinates of k are in the reciprocal axes of the conventional cell.", "The remaining notes are on the crystal's structure and ground state.", "The gap in r²SCAN is typically 20 to 30% too narrow, by our tests."], "caution": "Some of these results are doubtful; see the notes after them.", "structure": {"cell": {"a": 7.497, "b": 7.384, "c": 5.721, "beta": 128.71}, "sites": [["Na", "2a", 0, 0, 0], ["Na", "2b", 0, 0.2464, 0.5], ["Bi", "2a", 0, 0.5149, 0], ["Sb", "2b", 0, 0.7466, 0.5], ["O", "4c", 0.2053, 0.5766, 0.5078], ["O", "4c", 0.2039, 0.7056, 0.989]], "relaxed_in": "r²SCAN", "starting_structure": "a calculated one from the Open Quantum Materials Database"}, "values": {"refractive_index_at_long_wavelengths": 2.13, "electronic_permittivity": 4.53, "refractive_index_at_589_nm": 2.27, "refractive_index_at_589_nm_by_polarisation": {"along b": 2.13, "at 20° from c": 2.29, "at 59° from a": 2.4}, "birefringence_at_long_wavelengths": 0.151, "birefringence_at_589_nm": 0.265, "abbe_number": null, "onset_of_direct_absorption_at_1_per_μm_eV": 2.31, "onset_above_band_gap_eV": 0.28, "onset_of_direct_absorption_at_10_per_μm_eV": 3.76, "direct_absorption_at_589_nm_per_μm": 0.46, "efficiency_of_an_ideal_solar_cell_0.5_μm_thick_by_direct_absorption_percent": 15.0}, "ground_state": {"method": "r²SCAN", "program": "dft", "energy_above_hull_meV_per_atom": 57, "magnetic_order": "none"}, "notes_on_the_results": {"notes": ["Every transition is moved up by 0.50 eV, which makes the least direct gap 2.03 eV, as in HSE06. That is also its band gap.", "The transition across r²SCAN's least direct gap, at the zone-boundary point k = (0, 1, 0), is weak: its Kane energy 2|p|²/m is 0.32 eV, as a mean over polarisations. The first transition at that point whose mean Kane energy is 1 eV or more lies 0.99 eV higher.", "Some polarisation reaches 1 per μm at 2.08 eV, and at 3.15 eV all of them do, a spread of 1.07 eV. The first polarisation lies at 58° from a and the last at 11° from c, 82° apart.", "Up to 9 eV, the mean ε₂, smoothed by 0.1 eV, has a peak of 5.9 at 6.5 eV.", "Light of 589 nm lies above the direct gap, so the index there is the real part of a complex one, which we haven't tested and which can change fast with the wavelength. The mean index rises by 0.0887 from 656 to 486 nm, for an Abbe number of 14.4, which doesn't count, since the crystal absorbs at or near those wavelengths.", "Sunlight (AM1.5G) offers 14.0 mA/cm² above the band gap of 2.03 eV, of which a film 500 nm thick on a mirror, with no reflection at its front, absorbs 9.5. With only the radiative loss of a perfect absorber with that gap, a film's efficiency would be 15.0%."]}, "run_times": {"this_property": ["HSE06 single point with band energies (8 atoms, 75 k-points, bands at 2 k-points): 19 s on 16 vCPUs (Intel Xeon).", "r²SCAN single point with independent-particle optics (8 atoms, 128 k-points, 63 bands, k·p interpolation between the k-points): 52 s on 4 vCPUs (Intel Xeon).", "r²SCAN single point with independent-particle optics (8 atoms, 128 k-points, 1 k-point for the optics, 13 empty bands): 20 s on 4 vCPUs (Intel Xeon).", "Together these used 9.9 vCPU-minutes."]}}